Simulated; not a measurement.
{"film": "amorphous InGaZnO₄", "guest": "Rb", "charge": "+1", "method": "Plane-wave PAW DFT in our DFT code, at Γ, in fixed periodic cells with one added atom of the guest. Many starts were proposed by a learned potential, and r²SCAN found every structure here, with a cutoff of 330 eV, coarse grids and a held total spin. Energies are single points at those structures, with a free spin and the program's search for lower electronic states, in r²SCAN, r²SCAN+rVV10 and PBEsol at 570 eV, and in HSE06 and DD-PBE0 at 510 eV. (The cutoffs are smooth, and the program's warnings quote their upper ends, 10% higher.) Another method may prefer another site, spin or path than r²SCAN's. DD-PBE0 is PBE0 with 1/ε∞ of exact exchange, here 0.25. A full shell with a wide gap was tested for a magnetic state only in r²SCAN. There is no spin–orbit coupling, and no thermal or zero-point term. A cell's highest filled and lowest empty Kohn–Sham levels are given where they lie at the guest, shifted for its images, which can put them outside the gap.", "cells": "The film is modelled by 6 periodic cells, with no surface, which were chosen from 8 for a low energy and a wide gap. First the learned potential PET-MAD-S 1.6 quenched them from the melt at a median rate of about 60 K/ps, with springs to keep hot anions from pairing. r²SCAN, in an earlier build of our DFT code, then aged each by keeping whichever of over 100 local disturbances lowered it, and r²SCAN+rVV10 relaxed it to zero stress. This record uses 3 of them.", "check_against_measurements": "This film and charge haven't been checked. In the method's main check, which it missed, singly charged ions' barriers in SiO₂ and As₂Se₃ were about a quarter too low. Six looser comparisons were from 56% too low to 31% too high, and four disputed or doubtful measurements were missed by factors of 2 to 9.", "known_errors": "Cells' barriers scatter by a median 21% of their mean. A missed chain leaves a barrier too high, and a missed site too low. Searched twice as hard from another seed, 11 barriers under 2.8 eV moved by a mean of 7% (37% at worst). Higher ones are usually too high: 11 moved by a mean of 12% (39% at worst), mostly downwards. The RPA, at r²SCAN's structures, differed from 113 full shells' barriers by a mean of 4%, and VASP's r²SCAN from 14 barriers by 1%. In cells four times as large, 9 barriers at charge +1 moved by a mean of 1.4%, and 3 other saddles weren't found again. Real films have rarer and deeper traps, and other defects, than a few small cells do.", "film_alone": {"atoms_in_a_cell": {"Ga": 15, "In": 15, "O": 60, "Zn": 15}, "density_g_per_cm3": 6.12, "r²SCAN_permittivity_at_Γ_as_a_median_of_three_cells": {"static": 12.6, "optical": 3.97}, "gap_at_Γ_eV": {"r²SCAN": 1.51, "r²SCAN+rVV10": 1.47, "PBEsol": 0.96, "HSE06": 2.66, "DD-PBE0": 3.38}}, "definitions": "A cell's barrier is the highest top on the lowest chain of hops found that takes the guest from its lowest site to a site at least 10 Å away, and counts from the lowest site. The search, in r²SCAN, pulled the guest from the low sites in many directions, ran elastic bands between some of them, converged the saddles that mattered, and relaxed to both sides of each. The other methods were run only at the first site and r²SCAN's one or two highest tops, so they can miss their own highest. It's that atom's own barrier, with no field and no other defect. The charge is the whole cell's, and the barrier has no correction for its images. The film's strain energy is that of its atoms as they stand, with the guest taken away, over the untouched film. Its lasting change compares the last site with the first, each emptied and relaxed. Two of the film's atoms count as bonded up to 0.33 Å over their covalent radii's sum, unless both are Si, Ge, B or P and they share two or more N, O or C neighbours. A bond is listed as broken or made only if their distance also changes by over 0.5 Å, and a metal's contacts with metals, Si or Ge aren't listed.", "this_charge's_mean_energy_over_the_stablest_at_mid-gap_eV": {"r²SCAN": 0.0, "HSE06": 0.0}, "methods_spread_percent_of_r²SCAN's": 7, "methods_agree_on_the_cells'_order": true, "rates": {"about": "log₁₀ of the rate a second of such a move, from each method's mean barrier, with an assumed prefactor of 10¹³ a second, no field, and the film and the charge unchanged. An error of 0.2 eV is 1.5 powers of ten at 400 °C.", "100 °C": {"r²SCAN": -39.7, "r²SCAN+rVV10": -39.7, "PBEsol": -35.8, "HSE06": -39.0, "DD-PBE0": -39.0, "r²SCAN's_slowest_and_fastest_cells": [-48.0, -29.1]}, "400 °C": {"r²SCAN": -16.2, "r²SCAN+rVV10": -16.2, "PBEsol": -14.0, "HSE06": -15.8, "DD-PBE0": -15.8, "r²SCAN's_slowest_and_fastest_cells": [-20.8, -10.3]}}, "by_cell": {"cell 1": {"search": "5 paths that a learned potential proposed, 260 pulls and 13 bands met 95 sites and 25 converged saddles, in 9,257 force calls, of which the last 5,228 gained little or nothing.", "r²SCAN": {"lowest_site": {"film's_bonds_changed": {"broken": {"In–O": 2, "Zn–O": 2}, "made": {"In–O": 2, "Zn–O": 2}}, "neighbours_Å": "O 2.59, O 2.61, O 2.73, O 2.74, O 2.84, O 2.98, Ga 2.99, O 3.05, In 3.11, O 3.20, O 3.41, O 3.44", "guest's_Bader_charge_e": 0.82, "cell's_moment_μB": 0, "film's_strain_energy_eV": 1.05, "atoms_within_3.6_Å_of_the_guest_xyz": "O 1.43 1.49 -1.57; O 1.45 -1.94 -0.96; O -2.66 -0.34 -0.51; O -1.88 0.57 1.91; O 1.95 -0.53 2.00; O -1.59 2.51 0.18; Ga -2.50 -1.08 1.23; O -1.17 -2.19 1.78; In -0.50 2.35 1.97; O 1.48 2.67 0.96; In 2.40 -0.33 -2.18; Ga -3.07 1.44 0.00; O -1.30 1.20 -2.91; O -1.44 -2.16 -2.27; In 2.75 -1.96 0.73; Zn 2.43 1.33 2.10; Ga 0.35 -2.68 -2.21; Ga 0.24 2.17 -2.83"}, "highest_top": {"distance_from_the_lowest_site_Å": 7.0, "film's_bonds_changed_since_then": {"broken": {"Ga–O": 1, "In–O": 5, "Zn–O": 6}, "made": {"In–O": 4, "Zn–O": 5}}, "neighbours_Å": "O 2.50, O 2.51, O 2.53, O 2.67, Zn 2.87, O 2.94", "guest's_Bader_charge_e": 0.81, "cell's_moment_μB": 0, "film's_strain_energy_eV": 3.57, "atoms_within_3.6_Å_of_the_guest_xyz": "O 1.01 2.27 0.26; O -2.43 -0.31 0.56; O 1.73 -1.83 -0.32; O 0.71 0.29 -2.56; Ga -1.84 -2.05 0.78; Zn 2.10 1.22 -1.54; O -0.49 -2.08 2.03; Zn 1.44 -2.23 1.65; Ga -2.59 1.47 1.02; Zn 0.51 2.27 2.26; O -1.08 -3.11 -0.55; O -1.46 1.92 2.48; O 3.42 0.70 -0.18; Ga -0.71 1.26 -3.19; O -2.36 0.83 -2.47"}, "hops": [{"top_eV": 1.96, "neighbours_at_the_top_Å": "O 2.56, O 2.57, O 2.72, O 2.74, O 2.74, O 2.83, O 3.09, O 3.43, O 3.44", "next_site_eV": 1.74, "neighbours_there_Å": "O 2.59, O 2.59, O 2.65, O 2.73, O 2.77, O 2.88, O 2.94, Ga 3.02, O 3.22", "guest_moves_Å": 1.7, "film's_largest_move_Å": 3.0, "lesser_sites_passed": 1}, {"top_eV": 2.72, "neighbours_at_the_top_Å": "O 2.40, O 2.46, O 2.58, O 2.62, O 2.80, O 3.12, O 3.24", "next_site_eV": 2.52, "neighbours_there_Å": "O 2.45, O 2.53, O 2.56, O 2.61, O 2.72, Zn 2.86, O 2.92, Zn 2.99, O 3.03, O 3.34", "guest_moves_Å": 3.3, "film's_largest_move_Å": 1.7, "lesser_sites_passed": 2}, {"top_eV": 3.09, "neighbours_at_the_top_Å": "O 2.55, O 2.55, O 2.56, O 2.58, O 2.61, O 2.72, O 2.75, Zn 2.77, Zn 2.77, Zn 2.79, Ga 2.87, O 3.14", "next_site_eV": 2.86, "neighbours_there_Å": "O 2.53, O 2.57, O 2.58, O 2.62, O 2.63, O 2.72, Zn 2.77, Zn 2.80, O 2.81, Zn 2.85, Ga 2.90", "guest_moves_Å": 0.6, "film's_largest_move_Å": 1.4, "lesser_sites_passed": 1}, {"top_eV": 3.02, "neighbours_at_the_top_Å": "O 2.53, O 2.58, O 2.59, O 2.62, O 2.67, O 2.76, Zn 2.77, O 2.77, Zn 2.78, Zn 2.94", "next_site_eV": 2.75, "neighbours_there_Å": "O 2.57, O 2.58, O 2.62, O 2.69, O 2.74, Zn 2.77, Zn 2.78, O 2.87, O 2.99, O 3.22, O 3.23", "guest_moves_Å": 1.0, "film's_largest_move_Å": 1.8, "lesser_sites_passed": 1}, {"top_eV": 3.12, "neighbours_at_the_top_Å": "O 2.50, O 2.51, O 2.53, O 2.67, Zn 2.87, O 2.94", "next_site_eV": 2.22, "neighbours_there_Å": "O 2.52, O 2.59, O 2.60, O 2.74, O 2.75, O 2.78, O 3.11, O 3.42", "guest_moves_Å": 2.6, "film's_largest_move_Å": 0.9}, {"top_eV": 2.93, "neighbours_at_the_top_Å": "O 2.46, O 2.50, Zn 2.57, O 2.57, O 2.66, Ga 2.83, In 2.95, O 3.00, O 3.11, O 3.17, O 3.19", "next_site_eV": 2.17, "neighbours_there_Å": "O 2.54, O 2.60, O 2.77, Zn 2.79, O 2.79, O 2.83, Ga 2.91, O 2.94, Ga 3.07, O 3.14, O 3.22", "guest_moves_Å": 3.4, "film's_largest_move_Å": 1.8, "lesser_sites_passed": 2}], "film's_bonds_changed_at_the_end": {"broken": {"In–O": 5, "Zn–O": 4}, "made": {"In–O": 3, "Zn–O": 5}}, "lasting_change_in_the_film_eV": -0.33}}, "cell 2": {"search": "4 paths that a learned potential proposed, 254 pulls and 9 bands met 169 sites and 41 converged saddles, in 18,034 force calls, of which the last 3,870 gained little or nothing.", "r²SCAN": {"lowest_site": {"film's_bonds_changed": {"broken": {"Ga–O": 3, "In–O": 8, "Zn–O": 6}, "made": {"Ga–O": 3, "In–O": 9, "Zn–O": 6}}, "neighbours_Å": "O 2.54, O 2.57, O 2.65, O 2.74, O 2.99, O 3.12, O 3.13, O 3.20, O 3.43", "guest's_Bader_charge_e": 0.84, "cell's_moment_μB": 0, "film's_strain_energy_eV": 1.57, "atoms_within_3.6_Å_of_the_guest_xyz": "O -1.89 -1.63 -0.51; O -1.87 1.62 0.70; O 1.94 0.70 -1.66; O 1.24 -2.31 0.79; O 0.01 -0.32 2.97; Ga 2.64 1.59 -0.18; O 1.18 2.84 -0.52; O -1.03 1.88 -2.28; O 2.14 1.73 1.63; Ga 0.83 2.30 -2.28; Ga 1.52 0.72 2.99; O -0.18 -1.52 -3.07; Ga -1.07 -2.82 -1.71; Zn 2.99 -1.57 0.90"}, "highest_top": {"distance_from_the_lowest_site_Å": 2.3, "film's_bonds_changed_since_then": {"broken": {"Ga–O": 4, "In–O": 4, "Zn–O": 8}, "made": {"Ga–O": 2, "In–O": 6, "Zn–O": 6}}, "neighbours_Å": "O 2.42, O 2.48, O 2.52, O 2.52, Ga 2.81, O 2.83, O 2.90, Zn 2.93, In 3.04, O 3.16, O 3.24", "guest's_Bader_charge_e": 0.76, "cell's_moment_μB": 0, "film's_strain_energy_eV": 3.25, "atoms_within_3.6_Å_of_the_guest_xyz": "O 0.20 -2.05 -1.26; O -0.62 2.38 -0.33; O 1.98 -0.20 1.54; O -1.04 -1.65 1.59; Ga 1.31 2.49 -0.03; O 2.30 1.32 -1.00; O -2.54 -0.31 -1.36; Zn 2.87 -0.48 -0.35; Ga -1.25 -1.52 -2.25; In -1.33 1.63 -2.17; In 0.33 -0.50 2.98; Ga -0.56 -3.01 0.31; Zn -2.79 -1.29 0.51; O -1.01 1.26 2.71; O -0.57 0.07 -3.19; In -2.16 2.36 1.15; O 1.79 2.57 1.71; O -2.07 -2.81 -0.81"}, "hops": [{"top_eV": 2.26, "neighbours_at_the_top_Å": "O 2.57, O 2.59, O 2.71, O 2.75, O 2.85, In 2.91, O 3.00, O 3.25, O 3.38", "next_site_eV": 1.96, "neighbours_there_Å": "O 2.50, O 2.61, O 2.78, O 2.87, In 2.92, O 2.92, O 3.04, O 3.11, O 3.15", "guest_moves_Å": 1.6, "film's_largest_move_Å": 2.8, "lesser_sites_passed": 2}, {"top_eV": 4.43, "neighbours_at_the_top_Å": "O 2.45, O 2.48, O 2.52, O 2.57, O 2.68, O 2.80, Zn 2.81, Zn 2.92, In 2.95, O 3.06", "next_site_eV": 4.25, "neighbours_there_Å": "O 2.43, O 2.46, O 2.50, O 2.56, O 2.71, O 2.75, Zn 2.84, Zn 2.86, In 2.96, O 3.06, O 3.07", "guest_moves_Å": 2.0, "film's_largest_move_Å": 2.5}, {"neighbours_at_the_top_Å": "O 2.42, O 2.48, O 2.52, O 2.52, Ga 2.81, O 2.83, O 2.90, Zn 2.93, In 3.04, O 3.16, O 3.24", "next_site_eV": 1.44, "neighbours_there_Å": "O 2.72, O 2.77, O 2.78, O 2.81, O 2.81, O 2.83, O 2.88, Zn 2.90, O 3.00, Ga 3.04, O 3.43", "guest_moves_Å": 5.3, "film's_largest_move_Å": 1.2, "lesser_sites_passed": 2}, {"top_eV": 1.67, "neighbours_at_the_top_Å": "O 2.69, O 2.72, O 2.79, O 2.79, O 2.86, O 2.92, O 2.94, O 3.00, Zn 3.02, Zn 3.13, O 3.23, O 3.33", "next_site_eV": 0.6, "neighbours_there_Å": "O 2.64, O 2.68, O 2.70, O 2.71, O 2.71, O 2.82, O 3.12, O 3.12", "guest_moves_Å": 0.8, "film's_largest_move_Å": 1.7}, {"top_eV": 4.27, "neighbours_at_the_top_Å": "O 2.37, O 2.48, O 2.65, O 2.66, O 2.79, O 2.83, In 2.88, Zn 2.97, Zn 3.10", "next_site_eV": 3.83, "neighbours_there_Å": "O 2.54, O 2.62, O 2.69, O 2.76, O 2.81, Zn 2.88, O 3.03, O 3.20, O 3.29, O 3.40", "guest_moves_Å": 4.3, "film's_largest_move_Å": 2.1}], "film's_bonds_changed_at_the_end": {"broken": {"Ga–O": 1, "In–O": 5, "Zn–O": 14}, "made": {"Ga–O": 2, "In–O": 8, "Zn–O": 12}}, "lasting_change_in_the_film_eV": -0.14}}, "cell 3": {"search": "11 paths that a learned potential proposed, 481 pulls and 15 bands met 187 sites and 61 converged saddles, in 20,823 force calls, of which the last 4,726 gained little or nothing. It had gone on from a lower site that was found after it first ended.", "r²SCAN": {"lowest_site": {"film's_bonds_changed": {"broken": {"Ga–O": 3, "Zn–O": 6}, "made": {"Ga–O": 5, "In–O": 1, "Zn–O": 5}}, "neighbours_Å": "O 2.66, O 2.76, O 2.83, O 2.84, O 2.86, O 2.93, Zn 3.02, Ga 3.05, O 3.14, Ga 3.86", "guest's_Bader_charge_e": 0.85, "cell's_moment_μB": 0, "film's_strain_energy_eV": 1.02, "atoms_within_3.6_Å_of_the_guest_xyz": "O 1.60 0.21 -2.12; O 1.78 2.01 0.62; O 0.43 -2.78 -0.28; O -2.07 -1.92 -0.29; O -1.68 0.35 2.28; O -1.75 1.06 -2.10; Zn 1.74 2.10 -1.30; Ga -2.42 -1.21 1.41; O -0.83 -1.95 2.32; Ga 0.37 -3.11 1.51"}, "highest_top": {"distance_from_the_lowest_site_Å": 8.6, "film's_bonds_changed_since_then": {"broken": {"Ga–O": 5, "In–O": 2, "Zn–O": 8}, "made": {"Ga–O": 3, "Zn–O": 8}}, "neighbours_Å": "O 2.48, O 2.48, O 2.65, O 2.70, In 2.71, O 2.77, O 2.90, O 3.01, O 3.18", "guest's_Bader_charge_e": 0.78, "cell's_moment_μB": 0, "film's_strain_energy_eV": 3.05, "atoms_within_3.6_Å_of_the_guest_xyz": "O 0.72 1.19 -2.05; O -0.07 -2.26 1.03; O -1.49 -0.99 -1.96; O -0.40 2.05 1.71; In 0.96 2.53 0.13; O 2.45 0.98 0.83; Ga -0.30 -1.25 2.51; O -1.89 -0.32 2.18; In -1.50 -2.52 -0.47; O 2.10 -1.41 -1.63; Zn 0.18 -0.39 -2.98; O -2.39 1.86 -0.96; Ga -2.65 0.39 -2.09; O 1.25 -0.53 3.19; Ga -1.93 1.51 2.52; Zn 3.07 -1.80 -0.08"}, "hops": [{"top_eV": 0.58, "neighbours_at_the_top_Å": "O 2.66, O 2.74, O 2.85, O 2.86, O 2.90, O 2.96, Ga 3.01, O 3.17", "next_site_eV": 0.23, "neighbours_there_Å": "O 2.65, O 2.78, O 2.79, O 2.83, O 2.93, O 2.98, O 3.02, Ga 3.02, O 3.13", "guest_moves_Å": 0.1, "film's_largest_move_Å": 1.9, "lesser_sites_passed": 1}, {"top_eV": 1.82, "neighbours_at_the_top_Å": "O 2.67, O 2.78, O 2.80, O 2.93, O 2.98, O 3.02, O 3.08", "next_site_eV": 0.54, "neighbours_there_Å": "O 2.61, O 2.64, O 2.81, O 2.81, O 2.90, Zn 2.94, O 3.04, O 3.13, O 3.14", "guest_moves_Å": 0.9, "film's_largest_move_Å": 3.9, "lesser_sites_passed": 3}, {"top_eV": 4.03, "neighbours_at_the_top_Å": "O 2.49, O 2.52, O 2.56, O 2.72, Zn 2.77, Ga 2.80, O 2.82, O 2.86", "next_site_eV": 2.4, "neighbours_there_Å": "O 2.48, O 2.57, O 2.70, O 2.75, O 2.79, O 2.96, O 3.02, Zn 3.08, O 3.15", "guest_moves_Å": 4.9, "film's_largest_move_Å": 1.0}, {"top_eV": 3.83, "neighbours_at_the_top_Å": "O 2.45, O 2.59, O 2.63, Ga 2.66, O 2.70, In 2.84, O 2.84, O 2.85, Ga 2.94, O 3.23", "next_site_eV": 3.3, "neighbours_there_Å": "O 2.50, O 2.58, O 2.58, O 2.73, O 2.80, O 2.85, In 2.89, O 3.26", "guest_moves_Å": 3.8, "film's_largest_move_Å": 1.3, "lesser_sites_passed": 2}, {"top_eV": 4.08, "neighbours_at_the_top_Å": "O 2.48, O 2.48, O 2.65, O 2.70, In 2.71, O 2.77, O 2.90, O 3.01, O 3.18", "next_site_eV": 2.59, "neighbours_there_Å": "O 2.54, O 2.63, O 2.74, O 2.80, O 2.88, In 2.96, O 3.04, O 3.10, O 3.24, O 3.45", "guest_moves_Å": 3.0, "film's_largest_move_Å": 2.4, "lesser_sites_passed": 1}, {"top_eV": 3.12, "neighbours_at_the_top_Å": "O 2.68, O 2.69, Zn 2.77, O 2.78, O 2.81, O 2.87, O 2.90, In 2.93, Ga 3.06, O 3.07, O 3.40", "next_site_eV": 2.97, "neighbours_there_Å": "O 2.65, O 2.77, Zn 2.85, O 2.86, O 2.89, O 2.90, In 3.01, O 3.02, O 3.07, O 3.14", "guest_moves_Å": 1.0, "film's_largest_move_Å": 1.4}], "film's_bonds_changed_at_the_end": {"broken": {"Ga–O": 5, "In–O": 2, "Zn–O": 7}, "made": {"Ga–O": 4, "Zn–O": 10}}, "lasting_change_in_the_film_eV": 0.96}}}, "doubts": ["Some of these results are doubtful; see the notes after them."], "notes_on_the_results": {"doubts": ["In cell 3 the guest leaves the film damaged, so a lower way probably exists, which may be a collective one."]}, "run_times": ["further relaxations at one charge, in r²SCAN at the searches' cutoff, in our DFT code, 3 runs (106 atoms): 1,237 to 3,370 s each on 8 vCPUs (AMD EPYC, AMD EPYC 9755, Intel Xeon).", "a stretch of the search for hops, in r²SCAN at the searches' cutoff, in our DFT code, 9 runs (106 atoms): 2,026 to 7,816 s each on 16 vCPUs (AMD EPYC, Intel Xeon).", "searches for saddles and their ends with a learned potential, and not DFT, 8 runs (106 atoms): 369 to 746 s each on one shared H100.", "saddles from proposed paths, in r²SCAN at the searches' cutoff, in our DFT code, 3 runs (106 atoms): 2,168 to 4,533 s each on 8 vCPUs (AMD EPYC 9755, Intel Xeon).", "bands that could complete a lower chain, in r²SCAN at the searches' cutoff, in our DFT code (106 atoms): 57 s on one H100.", "single points in r²SCAN, with the search for lower states, in our DFT code, 13 runs (105 to 106 atoms): 80 to 460 s each on 8 vCPUs (AMD EPYC, AMD EPYC 9755, Intel Xeon).", "single points in r²SCAN, then r²SCAN+rVV10, then PBEsol, with the search for lower states, in our DFT code, 9 runs (106 atoms): 69 to 335 s each on 8 vCPUs (AMD EPYC, AMD EPYC 9755, Intel Xeon).", "single points in HSE06, then DD-PBE0, with the search for lower states, in our DFT code, 5 runs (106 atoms): 158 to 1,097 s each on 16 vCPUs (AMD EPYC, Intel Xeon).", "relaxations of the film with the guest taken out, in r²SCAN at the searches' cutoff, in our DFT code, 4 runs (105 atoms): 233 to 478 s each on 4 vCPUs (AMD EPYC, AMD EPYC 9755, Intel Xeon).", "single points in HSE06, then DD-PBE0, with the search for lower states, in our DFT code, 4 runs (106 atoms): 30 to 57 s each on one H100.", "a stretch of the search for hops, in r²SCAN at the searches' cutoff, in our DFT code, 2 runs (106 atoms): 286 to 541 s each on one H100.", "saddles from proposed paths, in r²SCAN at the searches' cutoff, in our DFT code (106 atoms): 223 s on one H100."]}